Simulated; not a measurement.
{"material": "Be(0001) on ZrO₂(101) (tetragonal zirconia structure)", "family": "metal films on ceramics with which they would react", "design": {"metal": "Be(0001)", "substrate": "t-ZrO2(101)"}, "interface": "Be(0001) on ZrO₂(101) (tetragonal zirconia structure)", "metal_structure": "hcp", "model": "A clean film on a clean face, at 0 K. It is strained to a common cell with at least six of its atoms to a layer, and never to a smaller one or a multiple of that, even where the two lattices match, so it usually meets the face at many different sites. The work of adhesion is the work to part them, or twice the metal's surface energy if that is less. The contact angle follows from it by the Young–Dupré equation.", "method": "r²SCAN+rVV10 with PAW at 450 eV, in the DFT code. The learned potential PET-MAD searched for the face's reconstruction and the film's placing, and DFT relaxed the lowest that it found, with the ceramic's lower half held and the film's outer layers rigid. There is no dipole correction. Each material's crystal and surface energy, and an insulator's band edges, were calculated once beforehand, and aren't among this design's timed runs.", "check_against_measurements": {"summary": "This method failed its check. On 45 pairs that would react, changes in the work of adhesion were 1.3 J/m² from those of liquid drops, mostly read at second hand, where 0.45 was allowed and predicting none gives 0.94. Under half of the large changes had the right sign. The drops' works were divided by 0.78, for temperature. A real drop lies on the products of its reaction, while this film lies on the unreacted crystal. The angle was not scored, and the height and any barrier are unchecked.", "properties": {}}, "known_limit": "The work to part is the strained film's, while the metal's surface energy is the unstrained one. The contact angle, the cap on the work of adhesion and any interface energy therefore mix the two, and may be biased where the strain changes the film's area by over 5%, as it does in this cell. The size of that bias wasn't calculated.", "work_of_adhesion_J_per_m2": 1.3, "work_to_part_J_per_m2": 1.3, "work_to_part_before_sides_relax_J_per_m2": 3.8, "work_to_part_by_PET_MAD_J_per_m2": 0.95, "given_back_as_sides_relax_J_per_m2": {"film": 0.37, "ceramic": 2.13}, "contact_angle_degrees": 110, "metal_surface_energy_J_per_m2": 1.99, "ceramic_surface_energy_mean_of_both_faces_J_per_m2": 1.48, "first_layer_above_highest_ceramic_atom_angstrom": 0.79, "first_layer_to_nearest_ceramic_atom": {"Be–O": {"least_angstrom": 1.62, "mean_angstrom": 2.31, "film_atoms": 14, "film_atoms_near_the_least": 7, "near_means_within_angstrom": 0.35}, "Be–Zr": {"least_angstrom": 2.79, "mean_angstrom": 2.96, "film_atoms": 14, "film_atoms_near_the_least": 13, "near_means_within_angstrom": 0.35}}, "in_the_top_angstrom_of_a_cell_of_the_bare_face": "2 O and 2 Zr", "area_angstrom2": 68.1, "film_principal_strains": [0.0571, 0.0409], "angle_as_laid_between_film_shortest_in_plane_bond_and_face_shortest_repeat_degrees": 11.1, "k_mesh": [4, 3, 1], "electron_barrier_with_HSE06_edges_eV": 1.43, "ceramic_HSE06_gap_on_its_mesh_eV": 5.71, "barrier_range_over_the_middle_atoms_eV": 0.58, "barrier_definition": "The bulk's HSE06 conduction edge, lined up on the electrostatic potential at the slab's middle atoms, less the slab's r²SCAN+rVV10 Fermi level. The range is the span of those atoms' line-ups. That span is between single sites of a thin, relaxed slab, and isn't the mean's error. In 173 test designs the innermost atoms alone moved the mean by at most about 0.25 eV.", "bulk_HSE06_and_r2SCAN_edges_seconds_on_16_CPUs": 43, "structure_relaxed_by_PET_MAD": {"cell_angstrom": [[-6.321, 0.0, 0.0], [0.0, -10.78, 0.0], [0.0, 0.0, 25.871]], "elements": ["O", "O", "O", "O", "O", "O", "Zr", "Zr", "Zr", "Zr", "Zr", "Zr", "O", "O", "O", "O", "O", "O", "O", "O", "O", "O", "O", "O", "Zr", "Zr", "Zr", "Zr", "Zr", "Zr", "O", "O", "O", "O", "O", "O", "O", "O", "O", "O", "O", "O", "Zr", "Zr", "Zr", "Zr", "Zr", "Zr", "O", "O", "O", "O", "O", "O", "Be", "Be", "Be", "Be", "Be", "Be", "Be", "Be", "Be", "Be", "Be", "Be", "Be", "Be", "Be", "Be", "Be", "Be", "Be", "Be", "Be", "Be", "Be", "Be", "Be", "Be", "Be", "Be", "Be", "Be", "Be", "Be", "Be", "Be", "Be", "Be", "Be", "Be", "Be", "Be", "Be", "Be", "Be", "Be", "Be", "Be", "Be", "Be", "Be", "Be", "Be", "Be", "Be", "Be", "Be", "Be"], "positions_angstrom": [[-1.021, -5.202, 5.5], [-1.021, -1.609, 5.5], [-1.021, -8.796, 5.5], [-4.515, -7.143, 5.751], [-4.515, -3.549, 5.751], [-4.515, -10.736, 5.751], [-5.489, -5.314, 6.36], [-5.489, -1.721, 6.36], [-5.489, -8.908, 6.36], [-2.247, -7.261, 6.455], [-2.247, -3.668, 6.455], [-2.247, -0.074, 6.455], [-3.082, -5.397, 7.049], [-3.082, -1.803, 7.049], [-3.082, -8.99, 7.049], [-0.366, -7.078, 7.276], [-0.366, -3.484, 7.276], [-0.366, -10.671, 7.276], [-5.256, -5.293, 8.438], [-5.256, -1.7, 8.438], [-5.256, -8.886, 8.438], [-2.499, -7.187, 8.737], [-2.499, -3.594, 8.737], [-2.499, 0.0, 8.737], [-3.353, -5.39, 9.327], [-3.353, -1.797, 9.327], [-3.353, -8.984, 9.327], [-0.192, -7.187, 9.327], [-0.192, -3.594, 9.327], [-0.192, 0.0, 9.327], [-1.074, -5.376, 9.941], [-1.062, -1.792, 9.943], [-1.082, -8.982, 9.974], [-4.663, -7.141, 10.134], [-4.475, -3.54, 10.271], [-4.68, -10.611, 10.236], [-3.102, -5.779, 11.51], [-3.003, -1.247, 11.525], [-3.223, -8.81, 11.508], [-0.495, -7.219, 11.714], [-0.402, -3.606, 11.553], [-0.512, 0.063, 11.784], [-1.251, -5.293, 12.268], [-1.197, -1.876, 12.306], [-1.318, -8.992, 12.309], [-4.656, -7.187, 12.159], [-4.515, -3.603, 12.348], [-4.524, -10.749, 12.294], [-5.413, -5.379, 12.653], [-5.385, -1.787, 12.4], [-5.395, -8.965, 13.04], [-3.783, -7.118, 14.146], [-2.507, -3.577, 12.824], [-2.924, -9.841, 13.84], [-8.775, -3.754, 14.506], [-6.458, -2.989, 15.045], [-10.555, -2.223, 15.061], [-9.075, -6.041, 14.905], [-6.979, -5.299, 15.074], [-11.055, -4.374, 15.137], [-9.465, -8.465, 14.787], [-7.287, -7.552, 15.036], [-11.447, -6.788, 15.078], [-9.985, -10.846, 14.997], [-7.865, -10.038, 14.934], [-5.881, -9.176, 14.608], [-8.183, -12.364, 15.116], [-6.037, -11.474, 15.022], [-9.63, -4.821, 16.756], [-7.401, -3.986, 16.805], [-11.455, -3.204, 16.86], [-10.069, -7.105, 16.892], [-7.87, -6.334, 16.803], [-5.584, -5.546, 16.773], [-10.523, -9.4, 16.748], [-8.298, -8.651, 16.752], [-5.966, -7.889, 16.748], [-10.994, -11.696, 16.808], [-8.715, -10.964, 16.777], [-6.477, -10.164, 16.784], [-9.207, -2.512, 16.806], [-6.897, -12.485, 16.836], [-8.727, -3.768, 18.586], [-6.47, -2.998, 18.586], [-10.533, -2.228, 18.586], [-9.179, -6.078, 18.586], [-6.921, -5.308, 18.586], [-10.985, -4.538, 18.586], [-9.63, -8.388, 18.586], [-7.373, -7.618, 18.586], [-11.436, -6.848, 18.586], [-10.082, -10.698, 18.586], [-7.824, -9.928, 18.586], [-5.567, -9.158, 18.586], [-8.276, -12.238, 18.586], [-6.018, -11.468, 18.586], [-9.63, -4.794, 20.371], [-7.373, -4.024, 20.371], [-11.436, -3.254, 20.371], [-10.082, -7.105, 20.371], [-7.824, -6.335, 20.371], [-5.567, -5.565, 20.371], [-10.533, -9.415, 20.371], [-8.276, -8.645, 20.371], [-6.018, -7.875, 20.371], [-10.985, -11.725, 20.371], [-8.727, -10.955, 20.371], [-6.47, -10.185, 20.371], [-9.179, -2.484, 20.371], [-6.921, -12.495, 20.371]]}, "structure_relaxed_by_DFT": {"cell_angstrom": [[-6.321, 0.0, 0.0], [0.0, -10.78, 0.0], [0.0, 0.0, 25.871]], "elements": ["O", "O", "O", "O", "O", "O", "Zr", "Zr", "Zr", "Zr", "Zr", "Zr", "O", "O", "O", "O", "O", "O", "O", "O", "O", "O", "O", "O", "Zr", "Zr", "Zr", "Zr", "Zr", "Zr", "O", "O", "O", "O", "O", "O", "O", "O", "O", "O", "O", "O", "Zr", "Zr", "Zr", "Zr", "Zr", "Zr", "O", "O", "O", "O", "O", "O", "Be", "Be", "Be", "Be", "Be", "Be", "Be", "Be", "Be", "Be", "Be", "Be", "Be", "Be", "Be", "Be", "Be", "Be", "Be", "Be", "Be", "Be", "Be", "Be", "Be", "Be", "Be", "Be", "Be", "Be", "Be", "Be", "Be", "Be", "Be", "Be", "Be", "Be", "Be", "Be", "Be", "Be", "Be", "Be", "Be", "Be", "Be", "Be", "Be", "Be", "Be", "Be", "Be", "Be", "Be", "Be"], "positions_angstrom": [[-1.021, -5.202, 5.5], [-1.021, -1.609, 5.5], [-1.021, -8.796, 5.5], [-4.515, -7.143, 5.751], [-4.515, -3.549, 5.751], [-4.515, -10.736, 5.751], [-5.489, -5.314, 6.36], [-5.489, -1.721, 6.36], [-5.489, -8.908, 6.36], [-2.247, -7.261, 6.455], [-2.247, -3.668, 6.455], [-2.247, -0.074, 6.455], [-3.082, -5.397, 7.049], [-3.082, -1.803, 7.049], [-3.082, -8.99, 7.049], [-0.366, -7.078, 7.276], [-0.366, -3.484, 7.276], [-0.366, -10.671, 7.276], [-5.256, -5.293, 8.438], [-5.256, -1.7, 8.438], [-5.256, -8.886, 8.438], [-2.499, -7.187, 8.737], [-2.499, -3.594, 8.737], [-2.499, 0.0, 8.737], [-3.353, -5.39, 9.327], [-3.353, -1.797, 9.327], [-3.353, -8.984, 9.327], [-0.192, -7.187, 9.327], [-0.192, -3.594, 9.327], [-0.192, 0.0, 9.327], [-1.085, -5.372, 9.889], [-1.07, -1.802, 9.887], [-1.094, -8.982, 9.893], [-4.656, -7.146, 10.113], [-4.476, -3.543, 10.252], [-4.672, -10.618, 10.217], [-3.096, -5.776, 11.493], [-3.002, -1.251, 11.482], [-3.206, -8.812, 11.478], [-0.506, -7.237, 11.653], [-0.408, -3.61, 11.525], [-0.527, 0.06, 11.7], [-1.246, -5.297, 12.265], [-1.203, -1.877, 12.304], [-1.308, -9.007, 12.327], [-4.649, -7.197, 12.142], [-4.54, -3.617, 12.348], [-4.506, -10.765, 12.284], [-5.42, -5.395, 12.592], [-5.393, -1.792, 12.372], [-5.401, -8.975, 13.016], [-3.8, -7.099, 14.116], [-2.514, -3.572, 12.778], [-2.912, -9.802, 13.807], [-8.774, -3.738, 14.437], [-6.47, -2.992, 15.005], [-10.55, -2.209, 15.021], [-9.121, -6.018, 14.885], [-6.995, -5.273, 15.02], [-11.033, -4.348, 15.095], [-9.453, -8.437, 14.736], [-7.29, -7.523, 14.994], [-11.453, -6.78, 15.047], [-9.958, -10.848, 14.939], [-7.858, -10.047, 14.907], [-5.875, -9.155, 14.578], [-8.195, -12.352, 15.075], [-6.043, -11.458, 14.995], [-9.65, -4.803, 16.744], [-7.411, -3.975, 16.781], [-11.462, -3.189, 16.832], [-10.084, -7.098, 16.872], [-7.882, -6.325, 16.768], [-5.581, -5.519, 16.734], [-10.542, -9.392, 16.698], [-8.292, -8.628, 16.721], [-5.972, -7.893, 16.706], [-10.994, -11.685, 16.803], [-8.724, -10.949, 16.751], [-6.483, -10.162, 16.772], [-9.214, -2.497, 16.778], [-6.907, -12.48, 16.811], [-8.729, -3.757, 18.563], [-6.472, -2.987, 18.563], [-10.535, -2.217, 18.563], [-9.181, -6.067, 18.563], [-6.923, -5.297, 18.563], [-10.987, -4.527, 18.563], [-9.632, -8.377, 18.563], [-7.375, -7.607, 18.563], [-11.438, -6.837, 18.563], [-10.084, -10.688, 18.563], [-7.826, -9.918, 18.563], [-5.569, -9.147, 18.563], [-8.278, -12.228, 18.563], [-6.02, -11.458, 18.563], [-9.632, -4.784, 20.348], [-7.375, -4.014, 20.348], [-11.438, -3.244, 20.348], [-10.084, -7.094, 20.348], [-7.826, -6.324, 20.348], [-5.569, -5.554, 20.348], [-10.535, -9.404, 20.348], [-8.278, -8.634, 20.348], [-6.02, -7.864, 20.348], [-10.987, -11.714, 20.348], [-8.729, -10.944, 20.348], [-6.472, -10.174, 20.348], [-9.181, -2.474, 20.348], [-6.923, -12.484, 20.348]]}, "notes_on_the_results": {"warnings": ["The ceramic's top, from which the height is taken, is at its highest O, and 0.97 Å above the bare face's. Of the atoms in its outer 1 Å, 3 of 6 O have risen by 0.11 to 0.97 Å, 2 of 6 Zr have risen by 0.11 to 0.13 Å, 3 of 6 O have sunk by 0.32 to 0.54 Å and 1 of 6 Zr has sunk by 0.15 Å. The rest have kept their heights within 0.1 Å.", "By PET-MAD's energies of known phases, these two would react, by 0.23 eV an atom. This is their contact before any new phase has grown."]}, "run_times": ["search of a film's placings with PET-MAD (110 atoms): 156 s on 16 vCPUs (Intel Xeon).", "r²SCAN+rVV10 relaxation of a slab, 6 runs (54 to 110 atoms): 55 to 661 s each on 16 vCPUs (Intel Xeon).", "r²SCAN+rVV10 levels of a slab (110 atoms): 33 s on 16 vCPUs (AMD EPYC)."]}